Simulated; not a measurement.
{"formula": "NiSnTe4", "space_group": "P2/m", "property": "orbital make-up of the electronic states", "method": {"name": "r²SCAN+rVV10, with Löwdin's projections of the states", "program": "our DFT code", "known_error": "In our tests on 61 crystals, our DFT code and VASP agreed within 0.05 eV on a centre and 1 point on a share nine times in ten, but another choice of orbitals often changes a share by 10 to 60% of itself, and typically moves a centre by 0.1 eV, or by 0.3 for an early metal's d and 0.7 for a metal's p."}, "notes": ["Our DFT code projects the states on free atoms' orbitals, made orthogonal by Löwdin's method, and our own script averages over energy, so counts and shares are approximate.", "A shell's centre is the mean energy of the middle 80% of its filled states, over all its element's atoms, and its marks are the means around their 10% and 90% points. Its count includes its share of the bonds, so a formally empty shell has one too.", "Energies are from the Fermi level, and states are counted down to −12 eV, or −17 for Sn 5s, Sn 5p, Te 5s and Te 5p. A shell may have gaps between its marks, so its centre is a mean and needn't be a level. Weight in a distant band can pull a mark far out, and the centre too.", "Densities of states are of both spins, and are converged to about 5%, except beside narrow peaks and in dips. Those at the Fermi level are averaged over about 0.1 eV, so beside a steep edge they take in its tail.", "The rest of the states lies in shells that aren't named, such as most elements' outer s, or in no orbital, as between the atoms. Most metals' empty p shells aren't projected on, so their neighbours' counts and shares take in part of that weight.", "These states are calculated without spin–orbit coupling, which would split Sn 5p and Te 5p."], "caution": "The crystal's structure or ground state is in some doubt; see the notes after the results.", "structure": {"cell": {"a": 5.719, "b": 3.982, "c": 7.11, "beta": 93.17}, "sites": [["Ni", "1a", 0, 0, 0], ["Sn", "1f", 0, 0.5, 0.5], ["Te", "2m", 0.317, 0, 0.336], ["Te", "2n", 0.2281, 0.5, 0.8806]], "relaxed_in": "r²SCAN+rVV10", "starting_structure": "a calculated one from the Alexandria database"}, "values": {"filled_shells": {"Ni 3d": {"electrons_per_atom": 8.9, "centre_eV": -2.01, "lower_mark_eV": -3.5, "upper_mark_eV": -1.0}, "Sn 5s": {"electrons_per_atom": 1.5, "centre_eV": -7.42, "lower_mark_eV": -12.1, "upper_mark_eV": -2.4}, "Sn 5p": {"electrons_per_atom": 2.3, "centre_eV": null, "lower_mark_eV": null, "upper_mark_eV": -1.5}, "Te 5s": {"electrons_per_atom": 1.9, "centre_eV": -11.42, "lower_mark_eV": -12.9, "upper_mark_eV": -6.8}, "Te 5p": {"electrons_per_atom": 4.2, "centre_eV": -3.11, "lower_mark_eV": -6.0, "upper_mark_eV": -0.8}}, "states_at_the_fermi_level_per_eV_per_atom": 0.37, "mean_states_per_eV_per_atom_in_ranges_from_the_fermi_level": {"−1.5 to 0 eV": 0.71, "−0.3 to 0 eV": 0.4, "0 to 0.3 eV": 0.36, "0 to 1.5 eV": 0.53}, "shares_at_the_fermi_level_percent": {"Te 5p": 67, "Ni 3d": 16, "Sn 5s": 7, "Sn 5p": 3, "Te 5s": 2, "the rest": 4}, "states_at_the_fermi_level_per_eV_per_atom_of_its_element": {"Ni 3d": 0.37, "Sn 5s": 0.16, "Sn 5p": 0.066, "Te 5s": 0.013, "Te 5p": 0.38}}, "ground_state": {"method": "r²SCAN+rVV10", "program": "our DFT code", "energy_above_hull_meV_per_atom": 65, "magnetic_order": "none"}, "repeats": [{"of": "the analysis of the shells", "report": ["Where the record gives no value, any figure that this repeat has for it isn't a value either.", "Our own script projected VASP's r²SCAN+rVV10 states of our DFT code's structure on free atoms' orbitals, made orthogonal by Löwdin's method, so counts and shares are approximate.", "Filled states per atom, of the shells that this analysis covers, with their centre, and in brackets their mean energies around the 10% and the 90% mark: Ni 3d, 8.9 electrons at −2.01 eV (−3.50 to −1.02); Sn 5s, 1.5 electrons at −7.39 eV (−12.08 to −2.30); Sn 5p, 2.3 electrons at −4.71 eV (−11.85 to −1.46); Te 5s, 1.9 electrons at −11.43 eV (−12.88 to −6.88); Te 5p, 4.2 electrons at −3.11 eV (−5.97 to −0.77).", "Energies are from the Fermi level, and states are counted down to −12 eV, or −17 for Sn 5s, Sn 5p, Te 5s and Te 5p. A shell may have gaps between its marks, and a little weight in a distant band can pull either one far out."]}, {"of": "the analysis of the Fermi level", "report": ["Where the record gives no value, any figure that this repeat has for it isn't a value either.", "Our own script projected VASP's r²SCAN+rVV10 states of our DFT code's structure on free atoms' orbitals, made orthogonal by Löwdin's method, so counts and shares are approximate.", "States at the Fermi level, per eV and per atom of each element: Ni 3d 0.358, Sn 5s 0.162, Sn 5p 0.064, Te 5s 0.012 and Te 5p 0.370. So the states there are 16% Ni 3d, 7% Sn 5s, 3% Sn 5p, 2% Te 5s, 67% Te 5p and 4% in other orbitals.", "All the states, of both spins, per eV and atom: 0.367 at the Fermi level. Below it they average 0.409 over 0.3 eV and 0.711 over 1.5 eV, and above it 0.366 and 0.533.", "Within 1.5 eV of the Fermi level, and averaged over about 0.1 eV, that density is highest (1.30) at the lower end of that range. It is lowest (0.32) at +0.45 eV."]}], "notes_on_the_results": {"notes": ["Part of Sn 5p lies far down, among the s bands, which pull its lower mark down to −11.9 eV, and can pull its centre too, which comes out at −4.75 eV, so neither is given as a value.", "Within 1.5 eV of the Fermi level the density of states, per eV and atom and averaged over about 0.1 eV, is highest (1.29) at the lower end of that range. Within 1.5 eV of the Fermi level it is lowest (0.33) at +0.45 eV.", "The remaining notes are on the crystal's structure and ground state.", "The crystal's strongest bonds, judged by their lengths, formed layers before its relaxation, and now form a three-dimensional network."]}, "run_times": {"this_property": ["Our DFT code, r²SCAN+rVV10 single point with density of states (6 atoms, 270 k-points, 2,040-point k-mesh for the density of states): 29 s on 16 vCPUs (AMD EPYC)."]}}